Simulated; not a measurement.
{"what": "the Ge 2p and Si 2p XPS lines at a defect", "defect": "a vacancy of Si", "place": "3.5 Å into the Si₀.₅Ge₀.₅ from interface 1, the (001) interface of Si₀.₅Ge₀.₅ under Si", "stack": "Si₀.₅Ge₀.₅ on Si(001)", "series": ["XPS lines: the Si vacancy in a stack of Si₀.₅Ge₀.₅ on Si(001), by its depth at interface 1, the (001) interface of Si₀.₅Ge₀.₅ under Si"], "model": "The clean cell has 240 atoms and is 12.2 × 12.2 Å in the plane. It repeats 17 Å of Si₀.₅Ge₀.₅ and 16 Å of Si, with no vacuum. The cell is a coherent (001) superlattice of 17 Å of Si₀.₅Ge₀.₅ and 16 Å of Si, with Si's r²SCAN lattice constant in the plane (a = 5.444 Å). The Si₀.₅Ge₀.₅ is compressed by 1.9%. The alloy is quasi-random, with nearly its mean composition in each plane, and its band edges are those of a small cell that was chosen to match larger random ones'. It was built from the ideal lattices, and r²SCAN relaxed its atoms and, with the alloy ordered, its period.", "method": "XPS binding energies by ΔSCF in VASP 6.6.1, with plane waves to 420 eV and PAW potentials, in the screened hybrid HSE06, the meta-GGA r²SCAN and the GGA PBEsol, each self-consistent. A binding energy is the total energy with one core electron taken from one atom, less the ground state's, with the atoms held. The valence electrons relax about the hole. The hole is spherical and has no spin, and the other core electrons are frozen, so there are no multiplets, spin–orbit splittings, satellites or widths. The structures were relaxed beforehand in our DFT code's HSE06. The runs have the one k-point (¼, ¼, ¼). The electron leaves the cell, and the hole's periodic images are removed by this study's own solution of Komsa and Pasquarello's model, with the layers' calculated optical permittivities. That leaves a lone hole at its nearest interface, with the thick layer on each side going on for ever, and with any layer of under 8.5 Å between them as it is. No layer has free carriers. The defect has the lowest form that a search found near its site, from starts that were built by rule or proposed by learned potentials. It's named as it was built, and its bonds show what it became. Only a few of the added and near atoms have a hole. Most near ones were picked for a bond to an added atom or for the largest change of their potential in our DFT code, so they aren't typical. Each charge has the spin that a search for lower electronic states found in our DFT code, and keeps it with the hole. Of the charges that stayed at the defect, those given are up to three that HSE06 has lowest as the Fermi level crosses the gap of Si₀.₅Ge₀.₅, with the one at its top, and the neutral one of a bare O vacancy. None under −4 was tried, and those over +4 only for some impurities and added protons. The defect's own images are removed by that model too, with static permittivities, and its cell is lined up with the clean stack at the far atoms. The PAW files are Ge_d_GW and Si_GW. VASP's warning from BRMIX comes once, as a charged cell's run starts from neutral atoms' densities, and is harmless there. Where mixing didn't settle, a run went on by direct minimisation, and any error from FEXCP is that first try's.", "known_errors": "Against measurements, this study's HSE06 values (r²SCAN's at metals) were off on average by 0.32 eV (28.4%) in 55 shifts of atoms at interfaces or defects (with the right sign in 50 of the 51 of 0.3 eV or more), 0.33 eV (12.1%) in 16 shifts between layers (with the right sign in 16 of the 16 of 0.3 eV or more) and 0.42 eV (42% of a typical shift of 1 eV) in 38 lines counted from another element's or from a metal's Fermi level. Our marks are 25% with nine right signs in ten for each of the first two groups, and 0.5 eV for the third. By those, the first misses. Without GeO₂'s values, whose miss led us to change Ge's PAW file, the first group was 0.29 eV (26.6%) off, and the first misses. 49 more measured values have no calculated one. A measured peak's assignment to a bonding is itself often inferred, and some were measured on another shell, as Ga's and Ge's 3d. Of the shifts in the first two groups, Ge's 5 were 0.70 eV (39%) off, too small; Si's 36 were 0.20 eV (10.8%) off. As a test of the frozen core, HSE06's shifts between gas molecules were set against all-electron ΔSCF in PySCF: Ge 2p was, on average over 4 shifts, 0.04 eV (1%) too large; Si 2p was, on average over 5 shifts, 0.26 eV (12%) too large. In r²SCAN, a cell of twice the area moved six shifts in three clean stacks by up to 0.04 eV (4% of a shift of 1 eV), and a 4 × 4 mesh of k-points by up to 0.01. A shift between two layers includes this model's interface dipole. Its error can only be judged from the band offsets, which have the functional's own error too. In our DFT code's HSE06 its barrier for holes from Si₀.₅Ge₀.₅ into Si, as a mean over its interfaces, is 0.15 eV (42%) over one laboratory's measurement. Over this study's defects the size checks average 0.02, 0.03 and 0.07 eV at charges 0, ±1 and ±2 (about 9, 3 and 6% of the initial-state changes), though far-reaching forms have none. At ±3 and ±4, where few have one, the correction for the defect's images averages 0.4 eV (25%). No higher charge has one, so those are the least sure. ", "notes": ["In r²SCAN and PBEsol the hole on Ge87 in charge −1 moves the unpaired electrons among the defect's atoms, which is counted in its screening, though sudden photoemission need not do that.", "The Fermi levels given are this cell's. With the changes of HSE06's energies in a cell of twice the area, another charge is the lowest over 13% of the gap.", "An unpaired electron splits the lines of the atoms that it lies on, and the values are of the mean.", "No value is given where the hole moves an electron from one of the defect's orbitals to another, which sudden photoemission need not do. That is so in HSE06 for Ge87 in charge −1, and in HSE06, r²SCAN and PBEsol for Si83 in charge −1."], "conventions": "A shift is positive where the binding energy is higher, and counts from a layer's mean line in the clean stack: Ge 2p and Si 2p from that of the Si₀.₅Ge₀.₅. A mean line is that of the layer's regular inner atoms, with their mean initial state and the mean screening of up to three of them. A shift's initial-state part is that of the core's Kohn–Sham level in the ground state, and its final-state part is the rest, which comes from how the hole is screened. Each binding energy is calculated as a difference from the same line in a gas, and put on an absolute scale by the measured Si 2p at 107.3 eV in SiH₄ (as given in Ozaki, arXiv:1607.05544, 2016). A shift uses no measured value. The valence edge of Si₀.₅Ge₀.₅ is its bulk's, at the layer's middle in the clean stack, in each functional's own bands, and a crystal's includes spin–orbit coupling. Its distance from this cell's last filled level is our DFT code's, with r²SCAN's for PBEsol. A measurement from the Fermi level is higher by that level's height over the edge. An IAO charge is an atom's charge in our DFT code's intrinsic atomic orbitals, in HSE06, without the hole. Atoms keep their numbers in the clean stack. A depth counts from the plane that divides two layers, which an interface's own atoms can lie on either side of. Interface 1 is the (001) interface of Si₀.₅Ge₀.₅ under Si. Interface 2 is the (001) interface of Si under Si₀.₅Ge₀.₅. Added atoms follow the last. A change is an atom's binding energy with the defect, less its own in the clean stack. Places in Å count from the defect's centre, with z across the layers. A size check is what a cell of twice the area, relaxed again, would add to a line's initial-state part, going by the potential at that atom in our DFT code's HSE06. The values don't include it.", "mean_lines_of_the_clean_stack": [{"line": "Si 2p", "layer": "Si₀.₅Ge₀.₅", "inner_atoms": 40, "of_which_a_hole_counts_in_the_mean": 1, "shift_eV": "the zero", "Si 2p binding energy from the valence edge of Si₀.₅Ge₀.₅, eV": {"HSE06": 99.62, "r²SCAN": 99.75, "PBEsol": 100.04}, "standard_deviation_of_their_initial_state_shifts_in_PBEsol_eV": 0.05, "slope_of_the_layer's_initial_state_shifts_along_z_in_PBEsol_eV_per_nm": 0.0, "part of the line that is screening by the other layers, in the continuum model, eV": 0.0}, {"line": "Ge 2p", "layer": "Si₀.₅Ge₀.₅", "inner_atoms": 40, "of_which_a_hole_counts_in_the_mean": 1, "shift_eV": "the zero", "Ge 2p binding energy from the valence edge of Si₀.₅Ge₀.₅, less that of gaseous GeH₄ from the vacuum, eV": {"HSE06": -7.73, "r²SCAN": -7.6, "PBEsol": -7.36}, "standard_deviation_of_their_initial_state_shifts_in_PBEsol_eV": 0.02, "slope_of_the_layer's_initial_state_shifts_along_z_in_PBEsol_eV_per_nm": 0.0, "part of the line that is screening by the other layers, in the continuum model, eV": 0.0}, {"line": "Si 2p", "layer": "Si", "inner_atoms": 80, "of_which_a_hole_counts_in_the_mean": 1, "shift_eV": {"HSE06": 0.0, "r²SCAN": 0.0, "PBEsol": 0.0}, "Si 2p binding energy from the valence edge of Si₀.₅Ge₀.₅, eV": {"HSE06": 99.62, "r²SCAN": 99.74, "PBEsol": 100.04}, "standard_deviation_of_their_initial_state_shifts_in_PBEsol_eV": 0.01, "slope_of_the_layer's_initial_state_shifts_along_z_in_PBEsol_eV_per_nm": 0.0, "part of the line that is screening by the other layers, in the continuum model, eV": 0.0}], "the_same_atoms_in_the_clean_stack": [{"atom": "Ge87", "place": "4.9 Å into the Si₀.₅Ge₀.₅ from interface 1", "bonds_angstrom": {"Si94": 2.388, "Si77": 2.39, "Ge74": 2.431, "Ge97": 2.438}, "iao_charge": -0.04, "Ge 2p shift, eV": {"HSE06": 0.03, "r²SCAN": 0.04, "PBEsol": 0.03}, "parts_of_PBEsol's_shift_eV": {"initial_state": 0.03, "final_state": 0.0}}, {"atom": "Si83", "place": "4.9 Å into the Si₀.₅Ge₀.₅ from interface 1", "bonds_angstrom": {"Si94": 2.342, "Si98": 2.342, "Ge79": 2.386, "Ge73": 2.389}, "iao_charge": 0.04, "Si 2p shift, eV": {"HSE06": 0.0, "r²SCAN": 0.0, "PBEsol": 0.0}, "parts_of_PBEsol's_shift_eV": {"initial_state": 0.0, "final_state": 0.0}}, {"atom": "Ge119", "place": "0.7 Å into the Si₀.₅Ge₀.₅ from interface 1", "bonds_angstrom": {"Si104": 2.388, "Si123": 2.393, "Si108": 2.395, "Si129": 2.395}, "iao_charge": -0.09, "Ge 2p shift, eV": {"HSE06": 0.02, "r²SCAN": 0.02, "PBEsol": 0.01}, "parts_of_PBEsol's_shift_eV": {"initial_state": -0.02, "final_state": 0.03}}], "with_the_defect": [{"charge": "0", "net_spin_moment_mu_B": 0, "Fermi levels at which our DFT code's HSE06 has it lowest of the charges that stayed at the defect, in eV over the valence edge of Si₀.₅Ge₀.₅ where that layer comes nearest, in a gap of 0.73 eV": [0.0, 0.36], "place": "3.5 Å into the Si₀.₅Ge₀.₅ from interface 1", "atoms_with_a_hole": [{"atom": "Ge87", "which": "2.0 Å from the defect's centre", "place": "4.9 Å into the Si₀.₅Ge₀.₅ from interface 1", "bonds_angstrom": {"Si77": 2.421, "Ge74": 2.453, "Ge97": 2.605}, "bond_angles_degrees": [99, 99, 104], "iao_charge": -0.04, "Ge 2p shift, eV": {"HSE06": -0.01, "r²SCAN": -0.13, "PBEsol": -0.16}, "parts_of_PBEsol's_shift_eV": {"initial_state": 0.09, "final_state": -0.25}, "change_eV": {"HSE06": -0.05, "r²SCAN": -0.17, "PBEsol": -0.19}, "parts_of_PBEsol's_change_eV": {"initial_state": 0.06, "final_state": -0.25}, "size_check_eV": -0.01}, {"atom": "Si83", "which": "2.0 Å from the defect's centre", "place": "4.9 Å into the Si₀.₅Ge₀.₅ from interface 1", "bonds_angstrom": {"Ge73": 2.393, "Ge79": 2.394, "Si98": 2.483}, "bond_angles_degrees": [99, 102, 104], "iao_charge": 0.04, "Si 2p shift, eV": {"HSE06": 0.14, "r²SCAN": 0.01, "PBEsol": 0.0}, "parts_of_PBEsol's_shift_eV": {"initial_state": 0.43, "final_state": -0.43}, "change_eV": {"HSE06": 0.14, "r²SCAN": 0.01, "PBEsol": 0.0}, "parts_of_PBEsol's_change_eV": {"initial_state": 0.44, "final_state": -0.44}, "size_check_eV": -0.01}, {"atom": "Ge119", "which": "3.9 Å from the defect's centre", "place": "0.7 Å into the Si₀.₅Ge₀.₅ from interface 1", "bonds_angstrom": {"Si123": 2.388, "Si108": 2.393, "Si104": 2.396, "Si129": 2.399}, "iao_charge": -0.09, "Ge 2p shift, eV": {"HSE06": -0.09, "r²SCAN": -0.11, "PBEsol": -0.12}, "parts_of_PBEsol's_shift_eV": {"initial_state": -0.09, "final_state": -0.03}, "change_eV": {"HSE06": -0.11, "r²SCAN": -0.12, "PBEsol": -0.13}, "parts_of_PBEsol's_change_eV": {"initial_state": -0.07, "final_state": -0.06}, "size_check_eV": -0.01}], "near_atoms_angstrom": {"Ge87": [-0.5, 1.32, -1.46], "Si83": [0.46, -1.38, -1.44], "Si104": [1.34, 0.51, 1.46], "Ge106": [-1.42, -0.45, 1.45], "Si98": [1.17, -3.32, -0.06], "Ge99": [3.34, 1.18, 0.07], "Ge97": [-1.21, 3.36, -0.01], "Si96": [-3.41, -1.11, 0.01], "Ge119": [2.35, -1.19, 2.82], "Ge73": [-1.22, -2.34, -2.85], "Si114": [1.14, 2.42, 2.82], "Ge79": [2.38, -1.2, -2.86], "Si113": [-1.21, -2.39, 2.85], "Ge74": [1.16, 2.41, -2.89], "Si117": [-2.44, 1.24, 2.84], "Si77": [-2.47, 1.17, -2.87], "Ge103": [-0.57, -4.17, 1.38]}, "PBEsol's initial-state changes of the near atoms' lines, with no hole, eV": {"Ge87 2p": 0.06, "Si83 2p": 0.44, "Si104 2p": 0.4, "Ge106 2p": 0.04, "Si98 2p": 0.33, "Ge99 2p": 0.12, "Ge97 2p": 0.1, "Si96 2p": 0.26, "Ge119 2p": -0.07, "Ge73 2p": -0.07, "Si114 2p": -0.06, "Ge79 2p": -0.06, "Si113 2p": -0.1, "Ge74 2p": -0.09, "Si117 2p": -0.1, "Si77 2p": -0.09, "Ge103 2p": -0.02}}, {"charge": "−1", "net_spin_moment_mu_B": 1, "hirshfeld_spins_in_dft's_HSE06": {"Si104": 0.24, "Ge106": 0.15}, "Fermi levels at which our DFT code's HSE06 has it lowest of the charges that stayed at the defect, in eV over the valence edge of Si₀.₅Ge₀.₅ where that layer comes nearest, in a gap of 0.73 eV": [0.37, 0.5], "place": "3.5 Å into the Si₀.₅Ge₀.₅ from interface 1", "atoms_with_a_hole": [{"atom": "Ge87", "which": "2.0 Å from the defect's centre", "place": "4.9 Å into the Si₀.₅Ge₀.₅ from interface 1", "bonds_angstrom": {"Si77": 2.43, "Ge74": 2.461, "Ge97": 2.606}, "bond_angles_degrees": [98, 98, 103], "iao_charge": -0.01, "Ge 2p shift, eV": {"r²SCAN": -0.36, "PBEsol": -0.36}, "parts_of_PBEsol's_shift_eV": {"initial_state": -0.08, "final_state": -0.28}, "change_eV": {"r²SCAN": -0.4, "PBEsol": -0.39}, "parts_of_PBEsol's_change_eV": {"initial_state": -0.11, "final_state": -0.28}, "size_check_eV": 0.0}, {"atom": "Si83", "which": "2.0 Å from the defect's centre", "place": "4.9 Å into the Si₀.₅Ge₀.₅ from interface 1", "bonds_angstrom": {"Ge73": 2.405, "Ge79": 2.406, "Si98": 2.488}, "bond_angles_degrees": [99, 101, 103], "iao_charge": 0.08, "size_check_eV": -0.01}, {"atom": "Ge119", "which": "3.8 Å from the defect's centre", "place": "0.7 Å into the Si₀.₅Ge₀.₅ from interface 1", "bonds_angstrom": {"Si108": 2.392, "Si129": 2.393, "Si123": 2.395, "Si104": 2.395}, "iao_charge": -0.09, "Ge 2p shift, eV": {"HSE06": -0.41, "r²SCAN": -0.39, "PBEsol": -0.35}, "parts_of_PBEsol's_shift_eV": {"initial_state": -0.33, "final_state": -0.02}, "change_eV": {"HSE06": -0.42, "r²SCAN": -0.41, "PBEsol": -0.36}, "parts_of_PBEsol's_change_eV": {"initial_state": -0.31, "final_state": -0.05}, "size_check_eV": -0.01}], "near_atoms_angstrom": {"Si83": [0.44, -1.33, -1.38], "Ge87": [-0.49, 1.29, -1.43], "Ge106": [-1.51, -0.48, 1.32], "Si104": [1.48, 0.55, 1.35], "Si98": [1.14, -3.31, -0.04], "Ge97": [-1.19, 3.35, 0.01], "Ge99": [3.46, 1.23, 0.09], "Si96": [-3.52, -1.15, 0.04], "Ge73": [-1.22, -2.32, -2.8], "Ge119": [2.37, -1.15, 2.79], "Si114": [1.19, 2.4, 2.78], "Ge79": [2.36, -1.19, -2.82], "Si113": [-1.27, -2.36, 2.81], "Si117": [-2.45, 1.18, 2.8], "Ge74": [1.17, 2.41, -2.86], "Si77": [-2.46, 1.16, -2.84], "Ge103": [-0.6, -4.16, 1.39]}, "PBEsol's initial-state changes of the near atoms' lines, with no hole, eV": {"Si83 2p": 0.33, "Ge87 2p": -0.11, "Ge106 2p": -0.55, "Si104 2p": -0.24, "Si98 2p": 0.14, "Ge97 2p": -0.07, "Ge99 2p": -0.19, "Si96 2p": -0.14, "Ge73 2p": -0.22, "Ge119 2p": -0.31, "Si114 2p": -0.28, "Ge79 2p": -0.22, "Si113 2p": -0.34, "Si117 2p": -0.35, "Ge74 2p": -0.25, "Si77 2p": -0.27, "Ge103 2p": -0.2}}, {"charge": "−2", "net_spin_moment_mu_B": 0, "Fermi levels at which our DFT code's HSE06 has it lowest of the charges that stayed at the defect, in eV over the valence edge of Si₀.₅Ge₀.₅ where that layer comes nearest, in a gap of 0.73 eV": [0.51, 0.73], "place": "3.5 Å into the Si₀.₅Ge₀.₅ from interface 1", "new_bonds_angstrom": {"Si83–Si104": 2.61, "Si104–Ge106": 2.67}, "atoms_with_a_hole": [{"atom": "Ge87", "which": "2.1 Å from the defect's centre", "place": "4.7 Å into the Si₀.₅Ge₀.₅ from interface 1", "bonds_angstrom": {"Ge74": 2.455, "Si77": 2.458, "Ge97": 2.46}, "bond_angles_degrees": [98, 99, 106], "iao_charge": -0.17, "Ge 2p shift, eV": {"HSE06": -0.95, "r²SCAN": -0.92, "PBEsol": -0.81}, "parts_of_PBEsol's_shift_eV": {"initial_state": -0.73, "final_state": -0.08}, "change_eV": {"HSE06": -0.99, "r²SCAN": -0.96, "PBEsol": -0.84}, "parts_of_PBEsol's_change_eV": {"initial_state": -0.76, "final_state": -0.08}, "size_check_eV": 0.01}, {"atom": "Si83", "which": "2.0 Å from the defect's centre", "place": "4.6 Å into the Si₀.₅Ge₀.₅ from interface 1", "bonds_angstrom": {"Si98": 2.349, "Ge79": 2.401, "Ge73": 2.484, "Si104": 2.609}, "iao_charge": -0.01, "Si 2p shift, eV": {"HSE06": -0.7, "r²SCAN": -0.69, "PBEsol": -0.58}, "parts_of_PBEsol's_shift_eV": {"initial_state": -0.38, "final_state": -0.2}, "change_eV": {"HSE06": -0.7, "r²SCAN": -0.69, "PBEsol": -0.58}, "parts_of_PBEsol's_change_eV": {"initial_state": -0.37, "final_state": -0.21}, "size_check_eV": -0.02}, {"atom": "Ge119", "which": "3.6 Å from the defect's centre", "place": "0.9 Å into the Si₀.₅Ge₀.₅ from interface 1", "bonds_angstrom": {"Si108": 2.404, "Si123": 2.408, "Si129": 2.456, "Si104": 2.604}, "iao_charge": -0.17, "Ge 2p shift, eV": {"HSE06": -0.83, "r²SCAN": -0.81, "PBEsol": -0.71}, "parts_of_PBEsol's_shift_eV": {"initial_state": -0.65, "final_state": -0.06}, "change_eV": {"HSE06": -0.84, "r²SCAN": -0.83, "PBEsol": -0.72}, "parts_of_PBEsol's_change_eV": {"initial_state": -0.63, "final_state": -0.09}, "size_check_eV": 0.0}], "near_atoms_angstrom": {"Si104": [0.95, 0.28, 0.77], "Si83": [0.78, -1.56, -1.08], "Ge87": [-0.46, 1.64, -1.18], "Ge106": [-1.52, -0.48, 1.42], "Ge99": [3.31, 1.11, 0.03], "Si114": [1.04, 2.21, 2.54], "Ge119": [2.2, -1.12, 2.57], "Ge73": [-1.06, -2.21, -2.62], "Si96": [-3.49, -1.08, 0.04], "Si77": [-2.34, 1.26, -2.71], "Si98": [1.28, -3.59, -0.02], "Ge97": [-1.31, 3.62, 0.0], "Ge79": [2.44, -1.24, -2.78], "Si113": [-1.26, -2.4, 2.83], "Ge74": [1.15, 2.48, -2.83], "Si117": [-2.51, 1.22, 2.8], "Ge86": [-3.04, -2.93, -1.38]}, "PBEsol's initial-state changes of the near atoms' lines, with no hole, eV": {"Si104 2p": 0.41, "Si83 2p": -0.37, "Ge87 2p": -0.76, "Ge106 2p": -0.62, "Ge99 2p": -0.55, "Si114 2p": -0.41, "Ge119 2p": -0.63, "Ge73 2p": -0.31, "Si96 2p": -0.26, "Si77 2p": -0.36, "Si98 2p": -0.46, "Ge97 2p": -0.52, "Ge79 2p": -0.46, "Si113 2p": -0.55, "Ge74 2p": -0.55, "Si117 2p": -0.54, "Ge86 2p": -0.35}}], "agreement_of_the_functionals_on_the_changes": {"margin": 0.1, "all methods": {"on_each_atom's_sign": {"agree": 6, "disagree": 0, "too_close_to_tell": 2}, "on_each_pair's_order": {"agree": 26, "disagree": 0, "too_close_to_tell": 2}}, "PBEsol against r²SCAN": {"on_each_atom's_sign": {"agree": 7, "disagree": 0, "too_close_to_tell": 1}, "on_each_pair's_order": {"agree": 26, "disagree": 0, "too_close_to_tell": 2}, "mean_difference": 0.045, "mean_absolute_difference_as_percent_of_the_mean_size": 12.3, "mean_absolute_difference_in_changes_between_atoms_as_percent_of_their_mean_size": 16.6}, "HSE06 against r²SCAN": {"on_each_atom's_sign": {"agree": 5, "disagree": 0, "too_close_to_tell": 2}, "on_each_pair's_order": {"agree": 20, "disagree": 0, "too_close_to_tell": 1}, "mean_difference": 0.0286, "mean_absolute_difference_as_percent_of_the_mean_size": 10.0, "mean_absolute_difference_in_changes_between_atoms_as_percent_of_their_mean_size": 15.7}}, "median minutes for one hole on 32 CPUs, with each functional starting from the last one's orbitals": {"PBEsol": 5.7, "r²SCAN": 8.4, "HSE06": 43.2}, "run_times": ["single points of the ground state in VASP, in PBEsol, then r²SCAN, then HSE06, 4 runs (239 to 240 atoms): 4,115 to 8,626 s each on 32 vCPUs (AMD EPYC).", "single points with a core hole in VASP, in PBEsol, then r²SCAN, then HSE06, 15 runs (239 to 240 atoms): 2,484 to 7,379 s each on 32 vCPUs (AMD EPYC, Intel Xeon)."]}